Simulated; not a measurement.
{"formula": "BaFeO3", "space_group": "P6_3/mmc", "property": "relaxed structure and formation energy", "method": {"name": "r²SCAN", "program": "dft", "known_error": "On oxides and halides in our tests, it missed measured formation enthalpies by 0.07 eV per atom and volumes by 1% on average. Its competing phases and elements may have used any of our builds. Put on one zero, their energies agreed within 0.13 meV per atom in nine of ten, but about one magnetic run in fifty ended in another state."}, "notes": ["A learned potential took the relaxation's first steps, and DFT finished it. No distortion of lower symmetry was looked for, except any that an order of spins or orbitals brings, so the crystal may be unstable against one.", "The hull is built from a list of measured and predicted phases of these elements, in the same method. Most of those were relaxed by a learned potential and then loosely by DFT, which in a few left the potential's cell as it was.", "In our tests the cohesive energies of 22 transition metals missed by 0.4 eV per atom on average, and a compound carries its elements' errors in proportion.", "The states at the Fermi level are averaged over about 0.1 eV.", "A label such as Ba1 counts that element's sites, in the structure's order.", "The formation energy is relative to bcc Ba, ferromagnetic bcc Fe and O₂ molecules.", "The relaxed crystal is itself among the listed phases, one from the Materials Project.", "Without a U, r²SCAN can turn an insulating oxide or halide with moments into a metal.", "r²SCAN can give a metal moments that are too large, or that the real one lacks, and can choose the wrong order."], "caution": "Some of these results are doubtful; see the notes after them.", "structure": {"cell": {"a": 5.626, "c": 13.661}, "sites": [["Ba", "2b", 0, 0, 0.25], ["Ba", "4f", "1/3", "2/3", 0.0903], ["Fe", "2a", 0, 0, 0], ["Fe", "4f", "1/3", "2/3", 0.6561], ["O", "6h", 0.5218, 0.0436, 0.25], ["O", "12k", 0.1724, 0.3448, 0.5834]], "relaxed_in": "r²SCAN", "before_relaxation": {"source": "a calculated one from the Materials Project", "space_group": "P6_3/mmc", "cell": {"a": 5.644, "c": 13.69}, "sites": [["Ba", "2b", 0, 0, 0.25], ["Ba", "4f", "1/3", "2/3", 0.0905], ["Fe", "2a", 0, 0, 0], ["Fe", "4f", "1/3", "2/3", 0.6559], ["O", "6h", 0.5223, 0.0446, 0.25], ["O", "12k", 0.1724, 0.3448, 0.5833]]}}, "values": {"formation_energy_eV_per_atom": -2.24, "energy_above_hull_meV_per_atom": 23, "cohesive_energy_eV_per_atom": 5.28, "band_gap_eV": 0.0, "states_at_fermi_level_per_eV_per_atom": 0.22, "unenhanced_sommerfeld_coefficient_mJ_per_K2_per_mol_of_atoms": 0.51, "density_g_per_cm3": 6.42, "volume_Å3_per_atom": 12.48, "magnetic_order": "ferromagnetic", "kind_of_order_is_decided_in_this_method": true, "net_moment_μB_per_formula_unit": 3.33, "dimensions_of_bonding": 3, "is_polar": false, "nearest_neighbours_Å": {"Fe–O": 1.86, "Ba–O": 2.81}, "neighbours": {"Ba1": "12 O (6 at 2.82 and 6 at 2.83 Å) [BaO₁₂ anticuboctahedron]", "Ba2": "12 O (6 at 2.81, 3 at 2.84 and 3 at 2.85 Å) [BaO₁₂ cuboctahedron]", "Fe1": "6 O at 2.03 Å [FeO₆ octahedron]", "Fe2": "6 O (3 at 1.86 and 3 at 1.91 Å) [FeO₆ octahedron, angles 80 to 94°]", "O1": "2 Fe at 1.91 Å (84° apart) and 4 Ba (2 at 2.82 and 2 at 2.85 Å)", "O2": "2 Fe at 1.86 and 2.03 Å (178° apart) and 4 Ba (2 at 2.81, 1 at 2.83 and 1 at 2.84 Å)"}, "shortest_distances_of_other_pairs_Å": {"Fe–Fe": 2.56, "Ba–Fe": 3.37, "Ba–Ba": 3.91}, "lowest_mixture_of_other_formulas": [{"formula": "Ba4Fe3O10", "space_group": "Cmce", "share_of_atoms": 0.744, "formation_energy_eV_per_atom": -2.334, "structure_is_by_analogy": true}, {"formula": "Ba2Fe7O18", "space_group": "P-1", "share_of_atoms": 0.169, "formation_energy_eV_per_atom": -1.636, "structure_is_by_analogy": true}, {"formula": "BaFe2O4", "space_group": "Cmc2_1", "share_of_atoms": 0.087, "formation_energy_eV_per_atom": -2.18, "structure_is_from": "the Materials Project"}], "energy_above_that_mixture_meV_per_atom": -37}, "measured": ["Measured on BaFeO3 (perovskite type): density 6.303 g/cm³ (X-ray cell volume).", "Measured on BaFeO3 (cubic perovskite, Pm-3m): saturation moment per atom 0.7 μB (powder, in a saturating field, magnetisation).", "Measured on BaFeO3 (R3m): volume 13.08 Å³/atom (293 K, diffraction)."], "notes_on_the_results": {"notes": ["In r²SCAN+U the crystal comes out antiferromagnetic instead.", "Through its 12 O, Ba1 shares faces with 6 Ba and 8 Fe, and corners with 12 Ba. Through its 12 O, Ba2 shares faces with 7 Ba and 7 Fe, and corners with 9 Ba and 3 Fe. Through its 6 O, Fe1 shares faces with 8 Ba, and corners with 6 Fe (Fe–O–Fe 178°). Through its 6 O, Fe2 shares faces with 7 Ba and 1 Fe, and corners with 3 Ba and 3 Fe (Fe–O–Fe 178°).", "The crystal lies 23 meV per atom above another structure of this formula, in space group R3m. That structure has a formation energy of −2.263 eV per atom and 13.0 Å³ per atom, and is listed with 20 atoms in its primitive cell. On its own mesh of k-points, that structure's gap is 0.8 eV in r²SCAN (a full calculation may find another magnetic order, and a gap that differs by about 1 eV). The Materials Project or the COD lists a sample in that space group.", "Its Fermi level lies about 0.4 eV above a gap of about 0.6 eV, with 2 electrons between them for every 30 atoms."]}, "run_times": {"relaxation_and_ground_state": ["The learned potential PET-OMat, first guess at the structure, which DFT may not use (30 atoms): 10 s on 4 vCPUs (AMD EPYC).", "r²SCAN single point, 2 runs (30 atoms): 17 s (108 k-points, light settings) and 33 s (32 k-points, spin-polarised) on 4 vCPUs (AMD EPYC).", "r²SCAN single point, 17 runs (spin-polarised): from 11 s (30 atoms, 108 k-points, light settings) to 1.8 min (60 atoms, 120 k-points) on 16 vCPUs (AMD EPYC), summing to 7.7 min.", "r²SCAN relaxation, 6 runs (spin-polarised): from 30 s (30 atoms, 147 k-points, 7 steps) to 2.0 min (60 atoms, 48 k-points, 13 steps) on 16 vCPUs (AMD EPYC), summing to 6.2 min.", "r²SCAN single point (30 atoms, 108 k-points, spin-polarised, light settings): 40 s on 16 vCPUs (AMD EPYC).", "r²SCAN single point with band energies, 2 runs (30 atoms, 324 k-points, spin-polarised): 31 s (bands at 8 k-points) and 71 s (bands at 71 k-points) on 16 vCPUs (AMD EPYC).", "Together these used 4.4 vCPU-hours."]}}